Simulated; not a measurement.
{"formula": "Ac2SiBr2", "space_group": "P-3m1", "property": "band gap under pressure", "method": {"name": "r²SCAN+rVV10, from cells of slightly less and more volume with the shape and atoms relaxed, at 0 K", "program": "dft", "known_error": "In our tests of r²SCAN on nine mostly stiff crystals without moments, the gap's dE/d ln V was on average 1.0 eV from the measured one and its dE/dP 7 meV per GPa, though a soft crystal's error per GPa can be many times that."}, "notes": ["Its molecules, chains or layers are only weakly bound to one another, so the modulus, and any slope per GPa, is rough.", "The slopes leave out spin–orbit coupling, which can change them."], "caution": "Some of these results are doubtful; see the notes after them.", "structure": {"cell": {"a": 4.62, "c": 9.758}, "sites": [["Ac", "2d", "1/3", "2/3", 0.1782], ["Si", "1a", 0, 0, 0], ["Br", "2d", "1/3", "2/3", 0.6403]], "relaxed_in": "r²SCAN+rVV10", "starting_structure": "a calculated one from the Alexandria database"}, "values": {"gap_slope_with_pressure_meV_per_GPa": -46.4, "gap_slope_with_log_volume_eV": 0.99, "least_direct_gap_slope_with_log_volume_eV": 0.91, "hydrostatic_bulk_modulus_GPa": 21.3}, "ground_state": {"method": "r²SCAN+rVV10", "program": "dft", "energy_above_hull_meV_per_atom": 0, "band_gap_eV": 0.62, "band_gap_with_spin_orbit_eV": 0.55, "magnetic_order": "none"}, "notes_on_the_results": {"notes": ["With 2% less and more volume (steps of 0.02 in ln V), and the shape and atoms relaxed, the pressure changes by +0.47 and −0.38 GPa, which is a bulk modulus of 21.3 GPa. Each 1% of volume changes a by 0.06% and c by 0.88%.", "The r²SCAN+rVV10 gap changes by −19 meV when squeezed and by +20 meV when stretched, so dE/d ln V is 0.99 eV and dE/dP is −46.4 meV per GPa.", "The least direct gap changes by −18 meV when squeezed and by +18 meV when stretched, so its dE/d ln V is 0.91 eV and its dE/dP is −42.9 meV per GPa.", "A slope of under 1 eV in the volume is within the method's error, so even its sign is unsure.", "The remaining notes are on the crystal's structure and ground state.", "The crystal's relaxation began in space group C2/m with 5 atoms in the primitive cell, and ended within 0.03 Å of the higher symmetry of space group P-3m1.", "At its size, the gap in r²SCAN+rVV10 is typically 20 to 40% too narrow, by our tests, and can be under half the real one."]}, "run_times": {"this_property": ["r²SCAN+rVV10 relaxation in a fixed cell, 7 runs (5 atoms, 192 k-points): from 13 s (1 step) to 60 s (4 steps) on 16 vCPUs (Intel Xeon), summing to 4.4 min.", "r²SCAN+rVV10 single point with band energies, 3 runs (5 atoms, 120 k-points, bands at 49 k-points): 34 to 35 s each on 4 vCPUs (Intel Xeon), summing to 1.7 min.", "Together these used 78 vCPU-minutes."]}}